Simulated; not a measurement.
{"formula": "C35H24Cu2N2O14", "space_group": "P-1", "property": "electric field gradients and quadrupole couplings", "method": {"name": "r²SCAN+rVV10", "program": "dft", "known_error": "In our tests on 74 crystals, none a known magnet or with a U, 83 quadrupole couplings lay typically 10% from the measured ones, but small ones can be far off, and in four salts with nearly degenerate d orbitals Fe's Mössbauer splittings were mostly 1.6 to 3 times too large."}, "notes": ["The gradients are for atoms at rest. Vzz is the tensor's principal value of largest size. A coupling is the size of eQVzz/h, for the isotope's tabulated quadrupole moment Q (Stone, IAEA, INDC(NDS)-0833, 2021). A site's number counts its element's sites in the structure's order.", "The gradients are those of the magnetic state, whose order, uneven filling of the orbitals or slight distortion can give a site a gradient or an asymmetry that the structure's symmetry forbids. Where it makes a site's atoms differ, the largest is given. An NQR line leaves out the hyperfine field of that order, which would split it.", "Our tests had no ²H, and no ¹⁴N in a molecule. Where water or a CH₃, NH₃ or NH₄ group turns, a measured coupling is an average, and can be far smaller.", "The remaining notes are on the crystal's structure and ground state.", "r²SCAN binds monovalent Cu in oxides too weakly against divalent Cu and the metal, by about 0.1 eV for each Cu atom in our test against measurement. So it makes Cu₂O unstable against CuO and Cu, though the real one is stable.", "Without a U, the gap in r²SCAN+rVV10 of a compound with moments on an open d shell can be several times too narrow.", "r²SCAN+rVV10 can choose the wrong magnetic order, or give one to a crystal that really has none."], "caution": "Some of these results are doubtful; see the notes after them.", "values": {"sites": {"N": {"Vzz_1e21_V_per_m2": -8.93, "asymmetry": 0.43, "isotope": "14N", "quadrupole_coupling_size_MHz": 4.41, "highest_NQR_line_MHz": 3.78}, "H1": {"Vzz_1e21_V_per_m2": 2.77, "asymmetry": 0.07, "isotope": "2H", "quadrupole_coupling_size_MHz": 0.191, "highest_NQR_line_MHz": 0.147}, "H2": {"Vzz_1e21_V_per_m2": 2.88, "asymmetry": 0.04, "isotope": "2H", "quadrupole_coupling_size_MHz": 0.199, "highest_NQR_line_MHz": 0.152}, "H3": {"Vzz_1e21_V_per_m2": 2.87, "asymmetry": 0.04, "isotope": "2H", "quadrupole_coupling_size_MHz": 0.198, "highest_NQR_line_MHz": 0.151}, "H4": {"Vzz_1e21_V_per_m2": 2.87, "asymmetry": 0.06, "isotope": "2H", "quadrupole_coupling_size_MHz": 0.198, "highest_NQR_line_MHz": 0.152}, "H5": {"Vzz_1e21_V_per_m2": 2.88, "asymmetry": 0.06, "isotope": "2H", "quadrupole_coupling_size_MHz": 0.199, "highest_NQR_line_MHz": 0.153}, "H6": {"Vzz_1e21_V_per_m2": 2.77, "asymmetry": 0.07, "isotope": "2H", "quadrupole_coupling_size_MHz": 0.192, "highest_NQR_line_MHz": 0.147}, "H7": {"Vzz_1e21_V_per_m2": 2.78, "asymmetry": 0.06, "isotope": "2H", "quadrupole_coupling_size_MHz": 0.192, "highest_NQR_line_MHz": 0.147}, "H8": {"Vzz_1e21_V_per_m2": 2.89, "asymmetry": 0.04, "isotope": "2H", "quadrupole_coupling_size_MHz": 0.2, "highest_NQR_line_MHz": 0.152}, "H9": {"Vzz_1e21_V_per_m2": 2.86, "asymmetry": 0.04, "isotope": "2H", "quadrupole_coupling_size_MHz": 0.198, "highest_NQR_line_MHz": 0.15}, "H10": {"Vzz_1e21_V_per_m2": 2.86, "asymmetry": 0.06, "isotope": "2H", "quadrupole_coupling_size_MHz": 0.198, "highest_NQR_line_MHz": 0.151}, "H11": {"Vzz_1e21_V_per_m2": 2.89, "asymmetry": 0.03, "isotope": "2H", "quadrupole_coupling_size_MHz": 0.2, "highest_NQR_line_MHz": 0.151}, "H12": {"Vzz_1e21_V_per_m2": 2.86, "asymmetry": 0.06, "isotope": "2H", "quadrupole_coupling_size_MHz": 0.198, "highest_NQR_line_MHz": 0.152}, "Cu": {"Vzz_1e21_V_per_m2": -18.6, "asymmetry": 0.04, "Vzz_axis": "along a (towards a neighbouring N)", "isotope": "63Cu", "quadrupole_coupling_size_MHz": 98.7, "highest_NQR_line_MHz": 49.4}, "C1": {"Vzz_1e21_V_per_m2": -3.57, "asymmetry": 0.03}, "C2": {"Vzz_1e21_V_per_m2": 3.17, "asymmetry": 0.73}, "C3": {"Vzz_1e21_V_per_m2": 3.08, "asymmetry": 0.06}, "C4": {"Vzz_1e21_V_per_m2": 3.34, "asymmetry": 0.06}, "C5": {"Vzz_1e21_V_per_m2": 3.35, "asymmetry": 0.1}, "C6": {"Vzz_1e21_V_per_m2": -3.56, "asymmetry": 0.02}, "C7": {"Vzz_1e21_V_per_m2": 3.13, "asymmetry": 0.71}, "C8": {"Vzz_1e21_V_per_m2": 3.11, "asymmetry": 0.01}, "C9": {"Vzz_1e21_V_per_m2": 2.25, "asymmetry": 0.69}, "C10": {"Vzz_1e21_V_per_m2": 3.28, "asymmetry": 0.12}, "C11": {"Vzz_1e21_V_per_m2": 3.08, "asymmetry": 0.06}, "C12": {"Vzz_1e21_V_per_m2": 3.29, "asymmetry": 0.12}, "C13": {"Vzz_1e21_V_per_m2": 3.57, "asymmetry": 0.49}, "C14": {"Vzz_1e21_V_per_m2": 3.21, "asymmetry": 0.18}, "C15": {"Vzz_1e21_V_per_m2": 2.23, "asymmetry": 0.7}, "C16": {"Vzz_1e21_V_per_m2": 3.35, "asymmetry": 0.1}, "C17": {"Vzz_1e21_V_per_m2": 3.56, "asymmetry": 0.47}, "C18": {"Vzz_1e21_V_per_m2": 3.01, "asymmetry": 0.09}, "O1": {"Vzz_1e21_V_per_m2": 7.27, "asymmetry": 0.11, "isotope": "17O", "quadrupole_coupling_size_MHz": 4.5, "highest_NQR_line_MHz": 1.35}, "O2": {"Vzz_1e21_V_per_m2": 7.13, "asymmetry": 0.08, "isotope": "17O", "quadrupole_coupling_size_MHz": 4.41, "highest_NQR_line_MHz": 1.32}, "O3": {"Vzz_1e21_V_per_m2": 7.29, "asymmetry": 0.07, "isotope": "17O", "quadrupole_coupling_size_MHz": 4.51, "highest_NQR_line_MHz": 1.35}, "O4": {"Vzz_1e21_V_per_m2": 10.5, "asymmetry": 0.87, "isotope": "17O", "quadrupole_coupling_size_MHz": 6.51, "highest_NQR_line_MHz": 1.76}, "O5": {"Vzz_1e21_V_per_m2": 10.3, "asymmetry": 0.84, "isotope": "17O", "quadrupole_coupling_size_MHz": 6.36, "highest_NQR_line_MHz": 1.73}, "O6": {"Vzz_1e21_V_per_m2": 10.2, "asymmetry": 0.87, "isotope": "17O", "quadrupole_coupling_size_MHz": 6.3, "highest_NQR_line_MHz": 1.7}, "O7": {"Vzz_1e21_V_per_m2": 10.0, "asymmetry": 0.81, "isotope": "17O", "quadrupole_coupling_size_MHz": 6.22, "highest_NQR_line_MHz": 1.7}}}, "structure": {"cell": {"a": 9.475, "b": 10.035, "c": 10.865, "alpha": 70.62, "beta": 66.12, "gamma": 63.01}, "sites": [["N", "2i", 0.148, 0.4853, 0.5073], ["H", "2i", 0.0096, 0.6026, 0.6681], ["H", "2i", -0.0011, 0.8923, 0.6259], ["H", "2i", 0.0631, 0.7084, 0.2624], ["H", "2i", 0.1842, 0.8553, 0.3021], ["H", "2i", 0.2164, 0.0888, 0.1456], ["H", "2i", 0.2638, 0.3715, 0.3445], ["H", "2i", 0.2424, 0.1996, 0.6913], ["H", "2i", 0.2522, 0.2194, 0.9043], ["H", "2i", 0.3678, 0.6668, 0.0882], ["H", "2i", 0.3897, 0.0794, 0.2714], ["H", "2i", 0.4231, 0.9514, 0.6146], ["H", "2i", 0.4033, 0.7964, 0.8452], ["Cu", "2i", 0.3748, 0.4848, 0.5029], ["C", "1a", 0, 0, 0], ["C", "2i", 0.004, 0.5571, 0.5933], ["C", "2i", 0.0516, 0.9, 0.3176], ["C", "2i", 0.0172, 0.1844, 0.7029], ["C", "2i", 0.0498, 0.9606, 0.6412], ["C", "2i", 0.1296, 0.5725, 0.9898], ["C", "2i", 0.1451, 0.4283, 0.414], ["C", "2i", 0.1881, 0.132, 0.6787], ["C", "2i", 0.2208, 0.9066, 0.6182], ["C", "2i", 0.2898, 0.9937, 0.6354], ["C", "2i", 0.3077, 0.1419, 0.0953], ["C", "2i", 0.3272, 0.215, 0.9599], ["C", "2i", 0.329, 0.7559, 0.5762], ["C", "2i", 0.405, 0.1371, 0.1654], ["C", "2i", 0.4448, 0.2834, 0.8934], ["C", "2i", 0.4575, 0.7216, 0.036], ["C", "2i", 0.4647, 0.3634, 0.7482], ["C", "2i", 0.478, 0.7941, 0.9002], ["O", "2i", 0.0278, 0.8863, 0.9726], ["O", "2i", 0.0947, 0.5985, 0.8912], ["O", "2i", 0.1641, 0.5472, 0.0885], ["O", "2i", 0.2591, 0.6836, 0.561], ["O", "2i", 0.3636, 0.3762, 0.6929], ["O", "2i", 0.4182, 0.5872, 0.3094], ["O", "2i", 0.483, 0.7109, 0.5586]], "relaxed_in": "r²SCAN+rVV10", "starting_structure": "a measured one from the Crystallography Open Database"}, "ground_state": {"method": "r²SCAN+rVV10", "program": "dft", "energy_above_hull_meV_per_atom": 213, "magnetic_order": "antiferromagnetic"}, "notes_on_the_results": {"notes": ["By Löwdin's projections, Cu's d orbitals hold 9.28 electrons, and dxy + dx²−y² − (dxz + dyz)/2 − dz² is −0.59, with z along the axis of Vzz. These counts move charge from anions to cations, so they compare only between sites with like neighbours, and to about 0.03 electron. A positive imbalance makes Vzz more positive, but uneven p orbitals, which aren't counted, often outweigh it.", "Where the asymmetry is near 1, Vzz's sign and axis say little."]}, "run_times": {"this_property": ["r²SCAN+rVV10 single point with electric field gradients (77 atoms, 48 k-points, spin-polarised): 4.4 min on 16 vCPUs (AMD EPYC).", "r²SCAN+rVV10 single point (77 atoms, 48 k-points, spin-polarised): 4.5 min on 16 vCPUs (AMD EPYC).", "Together these used 2.4 vCPU-hours."]}}